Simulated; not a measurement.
{"formula": "Rb3FeO3", "space_group": "C2/m", "property": "relaxed structure and formation energy", "method": {"name": "r²SCAN+U (U = 2.5 eV on Fe)", "program": "dft", "known_error": "On oxides and halides with a U in our tests, it missed measured formation enthalpies by 0.03 eV per atom and volumes by 1% on average. Its competing phases and elements may have used any of our builds. Put on one zero, their energies agreed within 0.13 meV per atom in nine of ten, but about one magnetic run in fifty ended in another state."}, "notes": ["A learned potential took the relaxation's first steps, and DFT finished it. No distortion of lower symmetry was looked for, except any that an order of spins or orbitals brings, so the crystal may be unstable against one.", "The hull is built from a list of measured and predicted phases of these elements, in the same method. Most of those were relaxed by a learned potential and then loosely by DFT, which in a few left the potential's cell as it was.", "The energies of the metals with a U, and of O₂, F₂ and Cl₂, each have a shift that is fitted to measured formation enthalpies.", "A label such as Rb1 counts that element's sites, in the structure's order.", "The formation energy is relative to bcc Rb, Fe's fitted energy and O₂'s fitted energy.", "In our tests on oxides, the gap in r²SCAN with a U missed measured ones by 0.5 eV on average, and was about as often too wide as too narrow.", "r²SCAN+U can choose the wrong magnetic order, or give one to a crystal that really has none."], "caution": "Some of these results are doubtful; see the notes after them.", "structure": {"cell": {"a": 7.442, "b": 11.499, "c": 6.794, "beta": 103.62}, "sites": [["Rb", "4g", 0, 0.1899, 0], ["Rb", "4h", 0, 0.2632, 0.5], ["Rb", "4i", 0.3725, 0, 0.1524], ["Fe", "4i", 0.1643, 0, 0.6449], ["O", "4i", 0.0965, 0, 0.3481], ["O", "8j", 0.2144, 0.3672, 0.2351]], "relaxed_in": "r²SCAN+U (U = 2.5 eV on Fe)", "before_relaxation": {"source": "a calculated one from the Materials Project", "space_group": "C2/m", "cell": {"a": 7.426, "b": 11.466, "c": 6.786, "beta": 104.12}, "sites": [["Rb", "4g", 0, 0.1885, 0], ["Rb", "4h", 0, 0.2646, 0.5], ["Rb", "4i", 0.3742, 0, 0.1531], ["Fe", "4i", 0.1617, 0, 0.644], ["O", "4i", 0.0981, 0, 0.3477], ["O", "8j", 0.2167, 0.3674, 0.2348]]}}, "values": {"formation_energy_eV_per_atom": -1.588, "energy_above_hull_meV_per_atom": 0, "band_gap_eV": 2.62, "gap_is_direct": true, "least_direct_gap_eV": 2.62, "density_g_per_cm3": 4.23, "volume_Å3_per_atom": 20.18, "magnetic_order": "antiferromagnetic", "kind_of_order_is_decided_in_this_method": true, "net_moment_μB_per_formula_unit": 0.0, "dimensions_of_bonding": 3, "is_polar": false, "nearest_neighbours_Å": {"Fe–O": 1.86, "Rb–O": 2.7}, "neighbours": {"Rb1": "6 O (2 at 2.84, 2 at 3.02 and 2 at 3.17 Å)", "Rb2": "6 O (2 at 2.86, 2 at 2.93 and 2 at 3.33 Å) and 2 Fe at 3.32 Å", "Rb3": "5 O (1 at 2.70, 2 at 2.91 and 2 at 2.98 Å)", "Fe": "4 O (2 at 1.86, 1 at 1.95 and 1 at 1.96 Å) [FeO₄ tetrahedron, angles 90 to 116°]", "O1": "2 Fe at 1.95 and 1.96 Å (90° apart) and 5 Rb (1 at 2.70, 2 at 3.17 and 2 at 3.33 Å)", "O2": "1 Fe at 1.86 Å and 6 Rb at 2.84 to 3.02 Å"}, "shortest_distances_of_other_pairs_Å": {"Fe–Fe": 2.75, "Rb–Rb": 3.12}, "lowest_mixture_of_other_formulas": [{"formula": "Rb17Fe5O16", "space_group": "Cm", "share_of_atoms": 0.775, "formation_energy_eV_per_atom": -1.567, "structure_is_from": "the Materials Project"}, {"formula": "Rb4Fe2O5", "space_group": "C2/c", "share_of_atoms": 0.225, "formation_energy_eV_per_atom": -1.659, "structure_is_from": "the Materials Project"}], "energy_above_that_mixture_meV_per_atom": -1}, "notes_on_the_results": {"notes": ["Through its 4 O, Fe shares an edge with 1 Fe. That count leaves out Rb.", "Another structure of this formula, one from the Materials Project in space group P2_1/c, lies 2 meV per atom above the crystal, which counts as a tie, and has nearly the same volume.", "The relaxed crystal is itself among the listed phases, one from the Materials Project, and the Materials Project or the COD lists a sample in its space group.", "Occupations of the d shells' natural orbitals, out of 1 for each spin, with U = 2.5 eV on Fe: Fe, majority 1.00 × 2, 0.99 × 3 and minority 0.25, 0.23, 0.22, 0.15, 0.12.", "The band gap is direct, at Γ."]}, "run_times": {"relaxation_and_ground_state": ["r²SCAN+U single point, 10 runs: from 9 s (14 atoms, 36 k-points, light settings) to 3.0 min (14 atoms, 150 k-points, spin-polarised) on 4 vCPUs, summing to 5.5 min.", "r²SCAN+U single point, 11 runs (spin-polarised): from 4 s (14 atoms, 36 k-points, light settings) to 14 s (14 atoms, 150 k-points) on 16 vCPUs (AMD EPYC), summing to 1.8 min.", "r²SCAN+U relaxation (14 atoms, 36 k-points, spin-polarised, 5 steps): 7 s on 16 vCPUs (AMD EPYC).", "r²SCAN+U relaxation (14 atoms, 36 k-points, spin-polarised, 5 steps): 38 s on 4 vCPUs (Intel Xeon 6975P-C).", "r²SCAN+U single point with band energies, 2 runs (14 atoms, 150 k-points, spin-polarised): 4 s (bands at 5 k-points) and 4 s (bands at 64 k-points) on one H100 GPU.", "Together these used 55 vCPU-minutes and 8 s of an H100."]}}